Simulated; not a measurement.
{"formula": "GaAlBi2", "space_group": "I-42d", "property": "electric field gradients and quadrupole couplings", "method": {"name": "r²SCAN+rVV10", "program": "dft", "known_error": "In our tests on 74 crystals, 83 quadrupole couplings of various elements lay typically 10% from the measured ones, and within 25% four times in five, though small ones can be far off."}, "notes": ["The gradients are for atoms at rest. Vzz is the tensor's principal value of largest size. A coupling is the size of eQVzz/h, for the isotope's tabulated quadrupole moment Q (Stone, IAEA, INDC(NDS)-0833, 2021, and for Bi arXiv:2503.19488). The gradients are calculated with harder PAW data than usual, which can change the gradients at elements other than Bi by about a tenth.", "Spin–orbit coupling is left out, which can move the gradients at and beside Bi. In our tests it moved some heavy elements' by next to nothing, and Bi's in Bi₂Se₃ by over half."], "caution": "Some of these results are doubtful; see the notes after them.", "values": {"sites": {"Ga": {"Vzz_1e21_V_per_m2": 0.04, "asymmetry": 0.0, "isotope": "69Ga", "quadrupole_coupling_size_MHz": 0.174, "highest_NQR_line_MHz": 0.087}, "Al": {"Vzz_1e21_V_per_m2": -0.01}, "Bi": {"Vzz_1e21_V_per_m2": -12.5, "asymmetry": 0.98, "isotope": "209Bi", "quadrupole_coupling_size_MHz": 128, "highest_NQR_line_MHz": 19.5}}}, "structure": {"cell": {"a": 6.332, "c": 12.664}, "sites": [["Ga", "4a", 0, 0, 0], ["Al", "4b", 0, 0, 0.5], ["Bi", "8d", 0.2483, 0.25, 0.125]], "relaxed_in": "r²SCAN+rVV10", "starting_structure": "a calculated one from the Alexandria database"}, "ground_state": {"method": "r²SCAN+rVV10", "program": "dft", "energy_above_hull_meV_per_atom": 19, "magnetic_order": "none"}, "notes_on_the_results": {"notes": ["By Löwdin's projections, Bi's p orbital along the axis of Vzz holds 1.16 electrons, and the two across it 1.11 each on average. These counts move charge from anions to cations, so they compare only between sites with like neighbours, and to about 0.03 electron. In our tests an imbalance of under 0.2 electron followed the gradient poorly.", "At Ga and Al, a coarser mesh of k-points may change the gradient by up to a quarter, or by 0.04 × 10²¹ V/m² where it is small.", "At Al the asymmetry comes out as 0.00, and 27Al's coupling and highest NQR line as 0.03 and 0.009 MHz. Only Vzz is given as a value, and it shows only that the gradient is near zero, since in a metal so small a one may be mostly the k-mesh's noise.", "Where the asymmetry is near 1, Vzz's sign and axis say little.", "The remaining notes are on the crystal's structure and ground state.", "The ground state's bands, in r²SCAN+rVV10, touch or overlap only slightly, and that functional can close a real gap.", "Spin–orbit coupling takes the ground state's density of states at the Fermi level from 0.00 to 0.03 per eV per atom."]}, "run_times": {"this_property": ["r²SCAN+rVV10 single point with electric field gradients, 2 runs (8 atoms, 800 eV cutoff): 54 s (800 k-points) and 73 s (1,600 k-points) on 16 vCPUs (AMD EPYC).", "r²SCAN+rVV10 single point (8 atoms, 392 k-points): 42 s on 4 vCPUs (AMD EPYC).", "Together these used 37 vCPU-minutes."]}}